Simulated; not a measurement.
{"formula": "EuSn", "space_group": "Cmcm", "property": "Mössbauer parameters", "of": {"nucleus": "151Eu"}, "method": {"name": "r²SCAN", "program": "dft", "known_error": "In our tests its isomer shifts missed 26 measured ones by 1.3 mm/s on average, of a range of 14."}, "notes": ["The parameters are for atoms at rest. Velocities are for the γ ray of 21.54 keV. The coupling is eQVzz, for the ground level's tabulated quadrupole moment Q of +903 mb (Stone, IAEA, INDC(NDS)-0833, 2021).", "The isomer shift is against EuF₃, from the density at the nucleus by a straight line that is fitted to the measured shifts of 26 sites. It spreads the shifts of Eu(II) about half as widely again as they are measured. For Eu(III) it has held only in oxides and a fluoride. Beside Cl and Br, r²SCAN left that ion partly divalent, and its shift 4 mm/s too low. We haven't compared this nucleus's calculated couplings with measured ones.", "Spin–orbit coupling is left out, which can move the gradients at and beside Eu and Sn. In our tests it moved some heavy elements' by next to nothing, and Bi's in Bi₂Se₃ by over half.", "The gradients are those of the magnetic state, whose order, uneven filling of the orbitals or slight distortion can give a site a gradient or an asymmetry that the structure's symmetry forbids.", "In a metal, Eu that is really trivalent or of intermediate valence can come out too nearly divalent, with a shift that is several mm/s too low.", "The remaining notes are on the crystal's structure and ground state.", "r²SCAN puts Eu's filled 4f levels too high, which narrows the gap of a compound of divalent Eu or closes it, and its volume can be 5% too small.", "r²SCAN can choose the wrong magnetic order in a metal."], "caution": "The crystal's structure or ground state is in some doubt; see the notes after the results.", "structure": {"cell": {"a": 4.908, "b": 11.827, "c": 4.443}, "sites": [["Eu", "4c", 0, 0.1352, 0.25], ["Sn", "4c", 0, 0.4185, 0.25]], "relaxed_in": "r²SCAN", "starting_structure": "a calculated one from the Materials Project"}, "values": {"sites": {"Eu": {"isomer_shift_mm_per_s": -9.9, "quadrupole_coupling_mm_per_s": -4.06, "Vzz_1e21_V_per_m2": -3.23, "asymmetry": 0.08, "Vzz_axis": "along c"}}}, "ground_state": {"method": "r²SCAN", "program": "dft", "energy_above_hull_meV_per_atom": 0, "magnetic_order": "ferromagnetic"}, "notes_on_the_results": {"notes": ["No hyperfine field is given, since in our tests at Eu and Gd its contact part was 3 to 8 times the whole measured field.", "The remaining notes are on the crystal's structure and ground state.", "Spin–orbit coupling takes the ground state's density of states at the Fermi level from 0.68 to 1.29 per eV per atom. So large a change may come from a sharp peak, and is then unreliable."]}, "run_times": {"this_property": ["r²SCAN single point with electric field gradients, 2 runs (4 atoms, spin-polarised): 53 s (3,234 k-points) and 3.0 min (8,064 k-points) on 16 vCPUs (AMD EPYC)."]}}